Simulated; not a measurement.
{"formula": "CaMnP2", "space_group": "Pnma", "property": "Bader charges", "method": {"name": "r²SCAN, with Bader's analysis of the density", "program": "our DFT code", "known_error": "In our tests on over 100 crystals, our DFT code's and VASP's mean charges of an element differed by 0.01 e in the median, and by about 0.3 e at most, in perchlorates, where our DFT code's match a calculation with all the electrons."}, "notes": ["Sites are numbered by element in the order of the structure's list, and are given only where an element's atoms differ by 0.05 e or more.", "A Bader charge is not an oxidation state: in a salt it's usually smaller, and in an alloy it also counts how the atoms share the space.", "Our own script averages the atoms' charges, and gives any maximum of the density on a bond between two like atoms of a non-metal or metalloid to those atoms.", "Electrons between the atoms, as in an electride, count as an atom's unless the density has a maximum there.", "The remaining notes are on the crystal's structure and ground state.", "r²SCAN can give a metal moments that are too large, or that the real one lacks, and can choose the wrong order."], "caution": "The crystal's structure or ground state is in some doubt; see the notes after the results.", "values": {"mean_charges_e": {"Ca": 1.44, "Mn": 0.75, "P": -1.09}, "charges_of_unlike_sites_e": {"P1": -0.67, "P2": -1.51}, "mean_basin_volumes_Å3": {"Ca": 13.6, "Mn": 12.2, "P": 25.3}}, "structure": {"cell": {"a": 20.611, "b": 3.768, "c": 3.933}, "sites": [["Ca", "4c", 0.1087, 0.25, 0.1943], ["Mn", "4c", 0.2519, 0.25, 0.6965], ["P", "4c", 0.0035, 0.25, 0.678], ["P", "4c", 0.3205, 0.25, 0.1964]], "relaxed_in": "r²SCAN", "starting_structure": "a calculated one from the Alexandria database"}, "ground_state": {"method": "r²SCAN", "program": "our DFT code", "energy_above_hull_meV_per_atom": 52, "magnetic_order": "antiferromagnetic"}, "notes_on_the_results": {"notes": ["The remaining notes are on the crystal's structure and ground state.", "Another structure of this formula, one from our own calculations in space group Amm2, lies 24 meV per atom below the crystal.", "The ground state's bands, in r²SCAN, touch or overlap only slightly, and that functional can close a real gap."]}, "run_times": {"this_property": ["Our DFT code, r²SCAN single point with Bader charges (16 atoms, 308 k-points, spin-polarised): 92 s on 16 vCPUs (Intel Xeon)."]}}